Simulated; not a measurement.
{"formula": "Mg2CoCl6", "space_group": "P-31m", "property": "Bader charges", "method": {"name": "r²SCAN+U+rVV10 (U = 2.3 eV on Co), with Bader's analysis of the density", "program": "our DFT code", "known_error": "In our tests on over 100 crystals, our DFT code's and VASP's mean charges of an element differed by 0.01 e in the median, and by about 0.3 e at most, in perchlorates, where our DFT code's match a calculation with all the electrons."}, "notes": ["A Bader charge is not an oxidation state: in a salt it's usually smaller, and in an alloy it also counts how the atoms share the space.", "Our own script averages the atoms' charges, and gives any maximum of the density on a bond between two like atoms of a non-metal or metalloid to those atoms.", "The remaining notes are on the crystal's structure and ground state.", "In our tests on five chlorides and bromides, the gap in r²SCAN with a U was up to 1.5 eV too narrow.", "r²SCAN+U+rVV10 can choose the wrong magnetic order, or give one to a crystal that really has none."], "values": {"mean_charges_e": {"Mg": 1.74, "Co": 1.27, "Cl": -0.79}, "mean_basin_volumes_Å3": {"Mg": 5.4, "Co": 10.5, "Cl": 28.9}}, "structure": {"cell": {"a": 6.231, "c": 5.799}, "sites": [["Mg", "2c", "1/3", "2/3", 0], ["Co", "1a", 0, 0, 0], ["Cl", "6k", 0.3292, 0, 0.2341]], "relaxed_in": "r²SCAN+U+rVV10 (U = 2.3 eV on Co)", "starting_structure": "a calculated one from the Alexandria database"}, "ground_state": {"method": "r²SCAN+U+rVV10", "program": "our DFT code", "energy_above_hull_meV_per_atom": 2, "magnetic_order": "antiferromagnetic"}, "run_times": {"this_property": ["Our DFT code, r²SCAN+U+rVV10 single point with Bader charges (18 atoms, 144 k-points, spin-polarised): 27 s on 16 vCPUs (Intel Xeon)."]}}